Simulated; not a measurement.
{"formula": "Lu2GeO5", "space_group": "P2_1/c", "property": "orbital make-up of the electronic states", "method": {"name": "r²SCAN, with Löwdin's projections of the states", "program": "our DFT code", "known_error": "In our tests on 61 crystals, our DFT code and VASP agreed within 0.05 eV on a centre and 1 point on a share nine times in ten, but another choice of orbitals often changes a share by 10 to 60% of itself, and typically moves a centre by 0.1 eV, or by 0.3 for an early metal's d and 0.7 for a metal's p."}, "notes": ["Our DFT code projects the states on free atoms' orbitals, made orthogonal by Löwdin's method, and our own script averages over energy, so counts and shares are approximate.", "A shell's centre is the mean energy of the middle 80% of its filled states, over all its element's atoms, and its marks are the means around their 10% and 90% points. Its count includes its share of the bonds, so a formally empty shell has one too.", "What a shell has below the lowest energy that is counted, as in the 2s bands of N, O and F, is left out, so its count can be short.", "Energies are from the valence-band top, and states are counted down to −12 eV, or −17 for Ge 4s. A shell may have gaps between its marks, so its centre is a mean and needn't be a level. Weight in a distant band can pull a mark far out, and the centre too.", "The shares of the highest filled and the lowest empty state are means over any states that are degenerate with them. Those within 0.3 eV can differ, since a flatter band nearby can outweigh that state.", "The d shell of Lu is wide enough to take in part of the neighbours' states, so its weight in the filled states can be too high.", "r²SCAN puts Lu's filled 4f levels too high, so their centre is too shallow, and their share of the highest filled states can be too high.", "These states are calculated without spin–orbit coupling, which would split Lu 4f.", "The remaining notes are on the crystal's structure and ground state.", "The gap in r²SCAN is typically 20 to 30% too narrow, by our tests."], "caution": "Some of these results are doubtful; see the notes after them.", "values": {"filled_shells": {"Lu 5d": {"electrons_per_atom": 1.2, "centre_eV": -2.62, "lower_mark_eV": -4.6, "upper_mark_eV": -0.8}, "Lu 4f": {"electrons_per_atom": 14.0, "centre_eV": -1.52, "lower_mark_eV": -2.1, "upper_mark_eV": -0.9}, "Ge 4s": {"electrons_per_atom": 0.5, "centre_eV": -6.75, "lower_mark_eV": -7.0, "upper_mark_eV": -5.3}, "Ge 4p": {"electrons_per_atom": 1.0, "centre_eV": -3.9, "lower_mark_eV": -4.5, "upper_mark_eV": -2.0}, "O 2p": {"electrons_per_atom": 5.0, "centre_eV": -2.11, "lower_mark_eV": -4.6, "upper_mark_eV": -0.4}}, "shares_within_0.3_eV_of_the_valence_band_top_percent": {"O 2p": 75, "Lu 4f": 21, "Lu 5d": 2, "the rest": 2}, "shares_within_0.3_eV_of_the_conduction_band_bottom_percent": {"Ge 4s": 18, "O 2p": 12, "Lu 5d": 5, "Ge 4p": 3, "the rest": 62}, "shares_of_the_highest_filled_state_percent": {"O 2p": 84, "Lu 4f": 12, "Lu 5d": 1, "the rest": 2}, "shares_of_the_lowest_empty_state_percent": {"Ge 4s": 17, "O 2p": 9, "Lu 5d": 5, "Ge 4p": 2, "the rest": 67}}, "structure": {"cell": {"a": 9.167, "b": 6.793, "c": 6.652, "beta": 98.05}, "sites": [["Lu", "4e", 0.0324, 0.1193, 0.2262], ["Lu", "4e", 0.3478, 0.1433, 0.9744], ["Ge", "4e", 0.3002, 0.6039, -0.0203], ["O", "4e", 0.1073, 0.648, 0.969], ["O", "4e", 0.1049, 0.1196, 0.9115], ["O", "4e", 0.281, 0.0672, 0.2734], ["O", "4e", 0.3632, 0.0744, 0.6583], ["O", "4e", 0.404, 0.6835, 0.4853]], "relaxed_in": "r²SCAN", "starting_structure": "a calculated one from the Open Quantum Materials Database"}, "ground_state": {"method": "r²SCAN", "program": "our DFT code", "energy_above_hull_meV_per_atom": 13, "magnetic_order": "none"}, "notes_on_the_results": {"notes": ["The rest of the states lies in shells that aren't named, such as most elements' outer s, or in no orbital, as between the atoms. At the conduction-band bottom it is so large that the named shells are a poor description. Most metals' empty p shells aren't projected on, so their neighbours' counts and shares take in part of that weight."]}, "run_times": {"this_property": ["Our DFT code, r²SCAN single point with density of states (32 atoms, 48 k-points, 432-point k-mesh for the density of states): 92 s on 16 vCPUs (AMD EPYC)."]}}